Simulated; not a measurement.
{"formula": "LaFe2Ga9", "space_group": "P6/mmm", "property": "altermagnetism and spin splitting", "method": {"name": "r²SCAN", "program": "dft", "known_error": "Its classing of a given order agreed with a second analysis for all 137 antiferromagnets in our tests, so it is as sure as the calculated order and structure."}, "notes": ["In the calculated order, spins are opposed in all of the Fe–Fe pairs at 3.85 Å and in none at 4.54 Å. The real crystal's pattern can be another.", "The remaining notes are on the crystal's structure and ground state.", "r²SCAN puts the magnetic metals Cr, Fe and Co too low in energy beside many of their compounds, so one that has been made can seem unstable, most of all where that element is among its competing phases.", "r²SCAN can give a metal moments that are too large, or that the real one lacks, and can choose the wrong order."], "values": {"is_altermagnet": false, "largest_spin_moment_within_a_sphere_μB": 1.2}, "structure": {"cell": {"a": 7.856, "c": 3.852}, "sites": [["La", "1a", 0, 0, 0], ["Fe", "2c", "1/3", "2/3", 0], ["Ga", "3f", 0.5, 0, 0], ["Ga", "6m", 0.208, 0.416, 0.5]], "relaxed_in": "r²SCAN", "starting_structure": "a calculated one from the Alexandria database"}, "ground_state": {"method": "r²SCAN", "program": "dft", "energy_above_hull_meV_per_atom": 69, "magnetic_order": "antiferromagnetic"}, "notes_on_the_results": {"notes": ["It isn't an altermagnet, since a translation takes one spin's atoms to the other's, which makes the two spins' bands the same at every k-point. None of the orders that were searched is one."]}}